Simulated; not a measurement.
{"formula": "LiPbVCl6", "space_group": "P312", "property": "Bader charges", "method": {"name": "r²SCAN+U (U = 1 eV on V), with Bader's analysis of the density", "program": "our DFT code", "known_error": "In our tests on over 100 crystals, our DFT code's and VASP's mean charges of an element differed by 0.01 e in the median, and by about 0.3 e at most, in perchlorates, where our DFT code's match a calculation with all the electrons."}, "notes": ["A Bader charge is not an oxidation state: in a salt it's usually smaller, and in an alloy it also counts how the atoms share the space.", "Our own script averages the atoms' charges, and gives any maximum of the density on a bond between two like atoms of a non-metal or metalloid to those atoms.", "The values leave out spin–orbit coupling.", "The remaining notes are on the crystal's structure and ground state.", "In our tests on five chlorides and bromides, the gap in r²SCAN with a U was up to 1.5 eV too narrow.", "r²SCAN+U can choose the wrong magnetic order, or give one to a crystal that really has none."], "values": {"mean_charges_e": {"Li": 0.91, "Pb": 1.39, "V": 1.8, "Cl": -0.68}, "mean_basin_volumes_Å3": {"Li": 3.6, "Pb": 24.5, "V": 9.4, "Cl": 30.4}}, "structure": {"cell": {"a": 6.449, "c": 6.14}, "sites": [["Li", "1a", 0, 0, 0], ["Pb", "1d", "1/3", "2/3", 0.5], ["V", "1e", "2/3", "1/3", 0], ["Cl", "6l", 0.3501, 0.0394, 0.7773]], "relaxed_in": "r²SCAN+U (U = 1 eV on V)", "starting_structure": "a calculated one from the Alexandria database"}, "ground_state": {"method": "r²SCAN+U", "program": "our DFT code", "energy_above_hull_meV_per_atom": 25, "magnetic_order": "antiferromagnetic"}, "run_times": {"this_property": ["Our DFT code, r²SCAN+U single point with Bader charges (18 atoms, 108 k-points, spin-polarised): 23 s on 16 vCPUs (Intel Xeon)."]}}